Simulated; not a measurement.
{"formula": "CrPS4", "space_group": "C2/m", "property": "effective masses", "method": {"name": "r²SCAN+rVV10 without spin–orbit coupling or phonons, as the bare bands' conductivity masses, averaged over each edge's carriers at 300 K", "program": "The DFT code and BoltzTraP2 26.3.1", "known_error": "We have no test on magnets, whose masses depend strongly on the functional."}, "notes": ["The layers lie in the bc plane.", "A carrier's mass is the harmonic mean over directions.", "The distance to the next band is the least at one k-point, among the states within 0.1 eV of the edge.", "The masses are averaged over magnetic domains.", "The moments are held in their order, which a real crystal may have lost at 300 K. Another order, even of nearly the same energy, can halve or double a heavy mass.", "The remaining notes are on the crystal's structure and ground state.", "A crystal with this formula and space group has been made, but this one began from another, predicted structure, and needn't have the same arrangement of atoms.", "r²SCAN+rVV10 can choose the wrong magnetic order, or give one to a crystal that really has none."], "caution": "Some of these results are doubtful; see the notes after them.", "values": {"electron_mass_mₑ": 1.6, "electron_masses_by_direction_mₑ": {"along c": 0.98, "along b": 1.5, "normal to the bc plane": 4.7}, "electron_mass_within_layers_mₑ": 1.2, "electron_density_of_states_mass_mₑ": 2.7, "effective_density_of_conduction_states_at_300_K_per_cm3": 1.1e+20, "distance_to_the_next_conduction_band_of_its_spin_eV": 0.15, "hole_mass_mₑ": 0.62, "hole_masses_by_direction_mₑ": {"along b": 0.32, "at 6° from c": 0.65, "at 6° from the normal to the bc plane": 7.6}, "hole_mass_within_layers_mₑ": 0.43, "hole_density_of_states_mass_mₑ": 1.0, "effective_density_of_valence_states_at_300_K_per_cm3": 2.6e+19, "distance_to_the_next_valence_band_of_its_spin_eV": 0.4}, "structure": {"cell": {"a": 12.654, "b": 3.284, "c": 5.821, "beta": 115.23}, "sites": [["Cr", "2a", 0, 0, 0], ["P", "2d", 0, 0.5, 0.5], ["S", "4i", 0.1145, 0, 0.7699], ["S", "4i", 0.3872, 0, 0.7042]], "relaxed_in": "r²SCAN+rVV10", "starting_structure": "a calculated one from the Alexandria database"}, "ground_state": {"method": "r²SCAN+rVV10", "program": "dft", "energy_above_hull_meV_per_atom": 100, "magnetic_order": "antiferromagnetic"}, "notes_on_the_results": {"notes": ["The gap of these bands, 0.30 eV, is well under HSE06's, 0.71, but HSE06 can overstate the gaps of such compounds, so either may be the nearer.", "The real crystal may be a metal, without these band edges.", "The magnetic cell is twice as large as the crystal's primitive cell. That folds the bands, so the next band can be the same one, brought from another wavevector.", "The remaining notes are on the crystal's structure and ground state.", "The crystal lies 100 meV per atom above another structure of this formula, in space group C2/m too but 11% larger in volume.", "Calculated moments can open a gap as narrow as this crystal's in one that is really a metal, as r²SCAN's do in TaSe₂, though a real gap may also be wider."]}, "run_times": {"this_property": ["r²SCAN+rVV10 single point with band energies, 5 runs (12 atoms, 6×6×6 k-mesh, spin-polarised): from 17 s (bands at 266 k-points) to 32 s (bands at 320 k-points) on 16 vCPUs, summing to 1.9 min.", "BoltzTraP2, band interpolation and Boltzmann transport (12 atoms, 8 bands, 662 irreducible k-points): 11 s on 4 vCPUs (Intel Xeon).", "Together these used 31 vCPU-minutes."]}}